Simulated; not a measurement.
{"formula": "Sc6Co5Pd", "space_group": "Cmmm", "property": "orbital make-up of the electronic states", "method": {"name": "r²SCAN, with Löwdin's projections of the states", "program": "our DFT code", "known_error": "In our tests on 61 crystals, our DFT code and VASP agreed within 0.05 eV on a centre and 1 point on a share nine times in ten, but another choice of orbitals often changes a share by 10 to 60% of itself, and typically moves a centre by 0.1 eV, or by 0.3 for an early metal's d and 0.7 for a metal's p."}, "notes": ["Our DFT code projects the states on free atoms' orbitals, made orthogonal by Löwdin's method, and our own script averages over energy, so counts and shares are approximate.", "A shell's centre is the mean energy of the middle 80% of its filled states, over all its element's atoms, and its marks are the means around their 10% and 90% points. Its count includes its share of the bonds, so a formally empty shell has one too.", "Energies are from the Fermi level, and states are counted down to −12 eV, or −17 for Sc 3d. A shell may have gaps between its marks, so its centre is a mean and needn't be a level. Weight in a distant band can pull a mark far out, and the centre too.", "Densities of states are of both spins, and are converged to about 5%, except beside narrow peaks and in dips. Those at the Fermi level are averaged over about 0.1 eV, so beside a steep edge they take in its tail.", "The rest of the states lies in shells that aren't named, such as most elements' outer s, or in no orbital, as between the atoms. Most metals' empty p shells aren't projected on, so their neighbours' counts and shares take in part of that weight.", "The d shell of Sc is wide enough to take in part of the neighbours' states, so its weight in the filled states and at the Fermi level can be too high.", "The remaining notes are on the crystal's structure and ground state.", "r²SCAN puts the magnetic metals Cr, Fe and Co too low in energy beside many of their compounds, so one that has been made can seem unstable, most of all where that element is among its competing phases.", "r²SCAN can give a metal moments that are too large, or that the real one lacks, and can choose the wrong order."], "values": {"filled_shells": {"Sc 3d": {"electrons_per_atom": 2.0, "centre_eV": -1.76, "lower_mark_eV": -3.7, "upper_mark_eV": -0.5}, "Co 3d": {"electrons_per_atom": 7.9, "centre_eV": -1.71, "lower_mark_eV": -2.9, "upper_mark_eV": -0.8}, "Pd 4d": {"electrons_per_atom": 9.2, "centre_eV": -3.8, "lower_mark_eV": -4.3, "upper_mark_eV": -2.6}}, "states_at_the_fermi_level_per_eV_per_atom": 0.36, "mean_states_per_eV_per_atom_in_ranges_from_the_fermi_level": {"−1.5 to 0 eV": 1.34, "−0.3 to 0 eV": 0.4, "0 to 0.3 eV": 0.34, "0 to 1.5 eV": 0.47}, "shares_at_the_fermi_level_percent": {"Sc 3d": 44, "Co 3d": 17, "Pd 4d": 1, "the rest": 38}, "states_at_the_fermi_level_per_eV_per_atom_of_its_element": {"Sc 3d": 0.32, "Co 3d": 0.14, "Pd 4d": 0.059}}, "structure": {"cell": {"a": 4.489, "b": 13.458, "c": 6.349}, "sites": [["Sc", "4k", 0, 0, 0.2413], ["Sc", "8n", 0, 0.3295, 0.2464], ["Co", "2b", 0.5, 0, 0], ["Co", "4i", 0, 0.1655, 0], ["Co", "4j", 0, 0.1665, 0.5], ["Pd", "2c", 0.5, 0, 0.5]], "relaxed_in": "r²SCAN", "starting_structure": "a calculated one from the Alexandria database"}, "ground_state": {"method": "r²SCAN", "program": "our DFT code", "energy_above_hull_meV_per_atom": 8, "magnetic_order": "ferromagnetic"}, "notes_on_the_results": {"notes": ["Within 1.5 eV of the Fermi level the density of states, per eV and atom and averaged over about 0.1 eV, is highest (2.13) at the lower end of that range. Within 1.5 eV of the Fermi level it is lowest (0.32) at +0.40 eV."]}, "run_times": {"this_property": ["Our DFT code, r²SCAN single point with density of states (12 atoms, 384 k-points, 2,816-point k-mesh for the density of states, spin-polarised): 2.2 min on 16 vCPUs (AMD EPYC)."]}}